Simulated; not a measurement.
{"material": "amorphous SiO₂/largely crystalline HfO₂ with an oxide layer of 75% Ac and 25% Sr", "family": "dipole layers between amorphous silica and largely crystalline hafnia", "design": {"dopant": "Ac", "codopant": "Sr", "share": 25}, "added_cations_1e14_per_cm2": {"Ac": 5.44, "Sr": 1.81}, "method": "Learned potentials made this structure. NEP89 quenched the two films, and PET-MAD relaxed them, and then, with every mass set to 25 u, melted the middle of the stack at 5000 K, held it at 3200 K for 4.5 ps, cooled it to 1400 K in 9 ps and then to 100 K, and relaxed it. r²SCAN at 500 eV (PAW, Γ point, dipole correction) then relaxed it for up to 12 steps, towards 0.12 eV/Å. Atoms tagged 0 stayed where the potentials put them, and those tagged 2 moved as one body. The undoped stacks' and crystalline oxides' values were calculated beforehand in the DFT code, with the same PAW files. A threshold shift is the vacuum step of a blank, which is the same stack with a layer of HfO₂, less this stack's.", "check_against_measurements": "This method missed its check: for six elements, differences between mean shifts were 0.32 V off, where 0.25 was allowed and predicting no change gives 0.44. That supports a large change's direction, and not its size. The other quantities are unchecked. No measured shift was compared for Ac. Measured with Sr alone, in other stacks: the most negative of five caps of unknown dose (Kirsch et al., Applied Physics Letters, 2008), whose shifts were 0.25 to 0.6 V in size (Sivasubramani et al., VLSI Symposium 2007).", "limits": "There is no silicon channel, gate metal or fixed charge, and the layer was put at the interface by hand. The potentials have no explicit long-range electrostatics. PET-MAD's energies favour large dipoles more than r²SCAN's do, so it probably exaggerates differences between layers. The slab's free faces can set its gap. The melt's height is fixed by an assumed volume for each oxide, which the added thickness mostly repeats.", "note": "This is one small glass. Its step scatters from glass to glass by 0.6 to 1.2 V, depending on the layer, so only the mean of many is a prediction. A state's shares are as the DFT code divides it among the atoms, and another division would give other shares.", "zero_of_the_shifts": "The blank only adds HfO₂ to HfO₂, which should shift nothing, yet its vacuum step lies 0.26 ± 0.05 V from that of the stack with no layer, for an unknown cause. So the zero of these shifts is unsure by about that much, and those from the blank were mostly more negative than the measured ones.", "threshold_shift_of_all_cells_V": {"mean": -0.721, "standard_error": 0.079, "cells": 128, "mean_from_the_stack_with_no_layer": -0.456}, "r2SCAN": {"vacuum_step_hafnia_less_silica_eV": -2.359, "slab_gap_eV": 3.25, "highest_filled_state_shares": {"O": 0.95, "Si": 0.03, "Hf": 0.0, "Ac": 0.02, "Sr": 0.0}, "lowest_empty_state_shares": {"O": 0.4, "Si": 0.0, "Hf": 0.6, "Ac": 0.0, "Sr": 0.0}, "threshold_shift_V": 0.518, "largest_force_left_eV_per_angstrom": 0.106, "dopants": {"Ac": {"effective_coordination_number": 5.46, "oxygen_bond_angstrom": 2.516, "share_of_its_oxygens_on_Si": 0.64, "share_of_its_oxygens_on_Hf": 0.43}, "Sr": {"effective_coordination_number": 3.94, "oxygen_bond_angstrom": 2.479, "share_of_its_oxygens_on_Si": 0.78, "share_of_its_oxygens_on_Hf": 0.22}}, "Si_O_Si_bridges": 39, "oxygens_on_one_Si": 18, "O_O_bonds": 0}, "structure_from_the_learned_potentials": {"cell_angstrom": [10.5, 10.5, 30.0], "elements": "O Si O Si O O Si Si O Si O Si O O O O Si O O O O Si Si O O O Si O O O O O Si O O O O Si O O O O Si O O Si Si Si O O O Si O O Si O O O O O O Si Si O O O O O Si Si Si Si O Hf O O Hf O O O Hf Hf O O O Hf O Hf O Hf O O Hf O O O O Hf O O O O O Hf Hf O O Hf Hf O O Hf Hf O Hf O O Hf O O O O O O O O Hf O Hf O Hf O O O O O O Hf O O O Hf Hf Hf Ac O O Sr O O Ac Sr O O O Ac O Ac Ac O O O Ac", "tags": "0011100001111100010101111001100101010111011010111111001101100000000000111122222221121211112122221211111121212222222221211112222111221212111121111111111111111111111", "positions_angstrom": [[10.264, 2.8, 5.493], [2.263, 7.018, 7.037], [6.966, 5.684, 12.472], [8.428, 9.043, 11.499], [4.39, 7.518, 10.69], [3.798, 2.827, 8.282], [10.419, 5.594, 7.532], [8.931, 3.667, 6.001], [3.517, 6.931, 6.034], [5.409, 8.449, 11.497], [5.692, 1.716, 10.045], [6.148, 2.658, 11.283], [9.82, 2.264, 12.398], [5.102, 9.98, 11.082], [2.628, 7.058, 8.618], [5.298, 7.05, 7.858], [6.586, 6.3, 8.45], [9.078, 1.607, 14.748], [7.691, 7.498, 8.515], [8.719, 5.945, 10.427], [1.378, 5.684, 6.854], [9.59, 2.902, 13.894], [5.009, 7.691, 14.67], [9.364, 2.201, 9.901], [0.734, 0.502, 10.902], [4.754, 1.205, 6.341], [3.985, 2.627, 6.678], [7.342, 3.396, 17.565], [0.056, 8.229, 15.096], [5.816, 10.239, 8.311], [1.142, 0.468, 6.123], [5.91, 6.375, 14.898], [9.658, 3.0, 8.563], [3.409, 7.357, 14.789], [2.437, 2.69, 6.129], [6.491, 1.909, 12.677], [10.167, 6.987, 8.309], [7.329, 5.247, 10.99], [5.559, 3.0, 19.673], [8.608, 8.766, 13.059], [7.506, 3.908, 5.215], [2.087, 8.702, 10.672], [4.945, 0.329, 9.705], [3.308, 9.922, 7.433], [10.118, 8.232, 17.698], [5.055, 7.336, 6.271], [1.792, 10.16, 9.961], [9.017, 7.214, 9.427], [7.401, 3.62, 10.858], [8.586, 0.169, 11.332], [9.453, 8.431, 10.396], [2.11, 2.804, 13.906], [1.452, 8.335, 6.529], [1.031, 9.946, 8.529], [2.828, 7.254, 10.226], [3.246, 0.474, 9.789], [5.306, 8.948, 6.047], [2.338, 5.896, 10.882], [6.218, 5.71, 9.895], [5.923, 6.235, 5.405], [10.247, 4.506, 8.715], [1.723, 9.815, 7.108], [6.281, 4.722, 5.976], [6.855, 5.044, 7.466], [4.933, 3.802, 6.048], [8.547, 2.899, 7.384], [9.44, 5.187, 6.311], [0.447, 2.175, 7.978], [0.943, 2.064, 6.408], [4.836, 10.209, 7.005], [9.894, 9.072, 16.323], [9.785, 1.271, 11.144], [4.175, 0.45, 20.898], [0.604, 9.213, 19.139], [0.656, 6.406, 24.721], [0.651, 8.848, 24.783], [9.405, 2.46, 24.36], [2.401, 6.455, 22.763], [4.151, 6.405, 24.72], [2.402, 1.207, 22.779], [2.402, 7.701, 24.352], [4.149, 4.415, 19.3], [0.828, 2.806, 17.608], [9.402, 9.18, 22.97], [9.56, 0.133, 18.992], [5.904, 2.46, 24.36], [3.85, 1.266, 17.395], [6.082, 1.163, 20.513], [7.604, 0.008, 21.165], [2.476, 6.876, 20.479], [5.899, 6.459, 22.762], [3.256, 3.79, 14.519], [0.655, 5.042, 23.245], [2.402, 3.925, 22.963], [7.653, 8.848, 24.785], [0.653, 3.604, 24.779], [7.957, 2.396, 20.208], [9.402, 7.703, 24.353], [4.377, 4.033, 17.32], [7.803, 7.63, 20.283], [8.396, 9.639, 16.082], [2.134, 1.379, 14.789], [0.455, 7.744, 20.539], [9.38, 6.464, 20.677], [4.153, 10.294, 23.261], [0.686, 10.409, 21.122], [9.405, 6.455, 22.766], [0.844, 3.969, 19.388], [7.654, 10.296, 23.263], [5.904, 3.93, 22.966], [7.654, 1.162, 24.738], [2.403, 2.457, 24.361], [0.653, 10.294, 23.262], [9.406, 3.926, 22.961], [7.656, 5.042, 23.242], [0.656, 1.16, 24.737], [4.151, 8.846, 24.781], [9.366, 1.037, 20.716], [4.154, 1.16, 24.736], [1.929, 0.32, 18.862], [4.074, 5.421, 21.08], [2.656, 9.707, 16.354], [0.38, 2.417, 20.518], [5.904, 9.184, 22.973], [7.656, 3.604, 24.776], [5.903, 1.211, 22.779], [5.902, 7.702, 24.352], [2.346, 5.455, 18.908], [5.52, 2.322, 17.363], [0.255, 0.001, 16.508], [4.152, 5.041, 23.244], [2.402, 9.18, 22.97], [7.638, 5.223, 21.175], [9.404, 1.206, 22.78], [2.342, 8.173, 18.916], [7.651, 6.407, 24.716], [2.743, 3.032, 19.846], [2.276, 1.243, 20.628], [0.752, 5.258, 21.06], [5.421, 8.937, 15.629], [4.152, 3.603, 24.777], [7.465, 4.165, 19.382], [6.031, 6.836, 20.724], [1.965, 1.138, 16.848], [4.355, 9.34, 17.924], [2.249, 2.56, 12.346], [8.558, 4.108, 14.133], [8.44, 6.594, 14.158], [4.915, 3.654, 11.66], [6.186, 1.86, 15.596], [2.0, 9.313, 14.258], [2.634, 5.376, 16.13], [4.411, 7.873, 20.312], [0.61, 3.441, 14.332], [6.165, 0.658, 18.559], [2.903, 3.626, 10.326], [5.237, 8.385, 13.129], [7.095, 0.066, 14.177], [5.806, 4.013, 14.022], [5.942, 5.579, 19.142], [6.983, 8.377, 11.103], [9.415, 4.92, 19.198], [8.929, 1.579, 17.109]]}, "structure_after_r2SCAN": {"cell_angstrom": [10.5, 10.5, 30.0], "elements": "O Si O Si O O Si Si O Si O Si O O O O Si O O O O Si Si O O O Si O O O O O Si O O O O Si O O O O Si O O Si Si Si O O O Si O O Si O O O O O O Si Si O O O O O Si Si Si Si O Hf O O Hf O O O Hf Hf O O O Hf O Hf O Hf O O Hf O O O O Hf O O O O O Hf Hf O O Hf Hf O O Hf Hf O Hf O O Hf O O O O O O O O Hf O Hf O Hf O O O O O O Hf O O O Hf Hf Hf Ac O O Sr O O Ac Sr O O O Ac O Ac Ac O O O Ac", "tags": "0011100001111100010101111001100101010111011010111111001101100000000000111122222221121211112122221211111121212222222221211112222111221212111121111111111111111111111", "positions_angstrom": [[10.264, 2.8, 5.493], [2.263, 7.018, 7.037], [7.147, 5.681, 12.466], [8.541, 9.041, 11.501], [4.469, 7.626, 10.604], [3.798, 2.827, 8.282], [10.419, 5.594, 7.532], [8.931, 3.667, 6.001], [3.517, 6.931, 6.034], [5.49, 8.513, 11.464], [5.707, 1.779, 10.032], [6.25, 2.678, 11.271], [9.966, 2.396, 12.281], [5.2, 10.055, 11.091], [2.628, 7.058, 8.618], [5.298, 7.05, 7.858], [6.586, 6.3, 8.45], [9.418, 1.565, 14.633], [7.691, 7.498, 8.515], [8.78, 5.974, 10.404], [1.378, 5.684, 6.854], [9.816, 2.927, 13.824], [5.261, 7.728, 14.658], [9.336, 2.122, 9.845], [0.798, 0.544, 10.876], [4.754, 1.205, 6.341], [3.985, 2.627, 6.678], [7.696, 3.568, 17.51], [0.347, 8.224, 15.161], [5.816, 10.239, 8.311], [1.142, 0.468, 6.123], [6.219, 6.462, 14.867], [9.658, 3.0, 8.563], [3.681, 7.369, 14.906], [2.437, 2.69, 6.129], [6.648, 1.923, 12.644], [10.167, 6.987, 8.309], [7.412, 5.251, 10.967], [5.942, 3.206, 19.637], [8.773, 8.686, 13.035], [7.506, 3.908, 5.215], [2.14, 8.754, 10.664], [4.981, 0.377, 9.704], [3.308, 9.922, 7.433], [10.396, 8.27, 17.787], [5.055, 7.336, 6.271], [1.836, 10.195, 9.934], [9.029, 7.242, 9.411], [7.491, 3.634, 10.78], [8.702, 0.18, 11.455], [9.508, 8.476, 10.336], [2.314, 2.81, 13.848], [1.452, 8.335, 6.529], [1.031, 9.946, 8.529], [2.885, 7.32, 10.22], [3.295, 0.48, 9.767], [5.306, 8.948, 6.047], [2.426, 6.019, 10.988], [6.261, 5.728, 9.911], [5.923, 6.235, 5.405], [10.247, 4.506, 8.715], [1.723, 9.815, 7.108], [6.281, 4.722, 5.976], [6.855, 5.044, 7.466], [4.933, 3.802, 6.048], [8.547, 2.899, 7.384], [9.44, 5.187, 6.311], [0.447, 2.175, 7.978], [0.943, 2.064, 6.408], [4.836, 10.209, 7.005], [10.193, 9.082, 16.378], [9.858, 1.301, 11.121], [4.573, 0.666, 20.879], [0.968, 9.399, 19.061], [1.054, 6.646, 24.654], [1.048, 9.088, 24.716], [9.803, 2.7, 24.293], [2.799, 6.695, 22.695], [4.549, 6.645, 24.652], [2.8, 1.447, 22.711], [2.799, 7.941, 24.284], [4.538, 4.618, 19.216], [1.219, 3.004, 17.562], [9.8, 9.42, 22.902], [9.914, 0.296, 18.978], [6.302, 2.7, 24.293], [4.179, 1.442, 17.286], [6.473, 1.386, 20.455], [8.002, 0.245, 21.126], [2.828, 7.059, 20.41], [6.297, 6.699, 22.695], [3.455, 3.781, 14.494], [1.053, 5.282, 23.177], [2.8, 4.165, 22.896], [8.051, 9.088, 24.717], [1.051, 3.844, 24.712], [8.358, 2.607, 20.127], [9.8, 7.943, 24.286], [4.744, 4.205, 17.255], [8.184, 7.838, 20.269], [8.714, 9.68, 16.11], [2.32, 1.399, 14.742], [0.835, 7.967, 20.518], [9.771, 6.676, 20.579], [4.55, 10.534, 23.193], [1.077, 10.624, 21.076], [9.803, 6.695, 22.698], [1.24, 4.14, 19.29], [8.052, 10.536, 23.196], [6.302, 4.17, 22.898], [8.052, 1.402, 24.67], [2.801, 2.697, 24.294], [1.05, 10.534, 23.194], [9.804, 4.166, 22.894], [8.054, 5.282, 23.175], [1.054, 1.4, 24.67], [4.549, 9.086, 24.714], [9.763, 1.264, 20.643], [4.552, 1.4, 24.669], [2.328, 0.489, 18.83], [4.481, 5.616, 21.024], [2.996, 9.845, 16.311], [0.795, 2.625, 20.473], [6.302, 9.424, 22.906], [8.054, 3.844, 24.708], [6.301, 1.451, 22.711], [6.3, 7.942, 24.284], [2.728, 5.642, 18.841], [5.852, 2.472, 17.343], [0.589, -0.014, 16.647], [4.55, 5.281, 23.177], [2.8, 9.42, 22.903], [8.033, 5.425, 21.111], [9.802, 1.446, 22.712], [2.697, 8.341, 18.863], [8.049, 6.647, 24.648], [3.148, 3.23, 19.79], [2.668, 1.444, 20.547], [1.147, 5.476, 21.004], [5.715, 9.01, 15.552], [4.55, 3.843, 24.71], [7.873, 4.364, 19.274], [6.408, 7.02, 20.641], [2.282, 1.224, 16.779], [4.717, 9.494, 17.846], [2.452, 2.516, 12.303], [8.766, 4.096, 14.146], [8.682, 6.564, 14.147], [5.081, 3.718, 11.71], [6.606, 1.904, 15.654], [2.274, 9.317, 14.212], [2.8, 5.377, 16.065], [4.785, 8.056, 20.26], [0.83, 3.481, 14.241], [6.537, 0.846, 18.533], [3.065, 3.725, 10.354], [5.28, 8.4, 13.088], [7.351, 0.074, 14.121], [6.028, 4.062, 14.018], [6.338, 5.771, 19.057], [7.07, 8.426, 11.114], [9.815, 5.134, 19.125], [9.131, 1.593, 16.997]]}, "run_times": ["melt and quench of 2 cells with the learned potential PET-MAD, 64 runs (163 atoms): 2,123 to 6,211 s each on 4 vCPUs (AMD EPYC, Intel Xeon).", "r²SCAN relaxation, 128 runs (163 atoms): 343 to 2,501 s each on 16 vCPUs (AMD EPYC, Intel Xeon).", "HSE06 single point, 4 runs (163 atoms): 776 to 2,224 s each on 16 vCPUs (AMD EPYC, Intel Xeon)."]}